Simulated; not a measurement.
{"formula": "LaScSn", "space_group": "I4/mmm", "property": "Mössbauer parameters", "of": {"nucleus": "119Sn"}, "method": {"name": "r²SCAN", "program": "dft", "known_error": "In our tests its isomer shifts missed 27 measured ones by 0.12 mm/s on average, and its splittings were typically a quarter off, and too large for tin(II)."}, "notes": ["The parameters are for atoms at rest. Velocities are for the γ ray of 23.87 keV. The splitting has the sign of eQVzz, for the excited level's tabulated quadrupole moment Q of −132 mb (Stone, IAEA, INDC(NDS)-0833, 2021).", "The hyperfine field rests on the calculated magnetic order, leaves out its orbital and dipolar parts, and isn't given as a value. At Sb in Pd₂MnSb it was 15% too large (Phys. Rev. C 13, OSTI 7362589).", "The isomer shift is against CaSnO₃ or SnO₂, from the density at the nucleus by a straight line that is fitted to the measured shifts of 27 sites. How well it ranks similar crystals hasn't been tested.", "Spin–orbit coupling is left out, which can move the gradients at and beside Sn. In our tests it moved some heavy elements' by next to nothing, and Bi's in Bi₂Se₃ by over half.", "The gradients are those of the magnetic state, whose order, uneven filling of the orbitals or slight distortion can give a site a gradient or an asymmetry that the structure's symmetry forbids.", "The remaining notes are on the crystal's structure and ground state.", "r²SCAN can give a metal moments that are too large, or that the real one lacks, and can choose the wrong order."], "values": {"sites": {"Sn": {"isomer_shift_mm_per_s": 1.78, "quadrupole_splitting_mm_per_s": 0.05, "Vzz_1e21_V_per_m2": -0.6, "asymmetry": 0, "Vzz_axis": "along c", "contact_hyperfine_field_T": null}}}, "structure": {"cell": {"a": 4.575, "c": 17.012}, "sites": [["La", "4e", 0, 0, 0.1756], ["Sc", "4c", 0, 0.5, 0], ["Sn", "4e", 0, 0, 0.379]], "relaxed_in": "r²SCAN", "starting_structure": "a guess, made by putting other elements into another crystal's structure, and relaxing or resizing it with learned potentials"}, "ground_state": {"method": "r²SCAN", "program": "dft", "energy_above_hull_meV_per_atom": 0, "magnetic_order": "ferromagnetic"}, "notes_on_the_results": {"notes": ["At Sn the calculation gives a contact hyperfine field of −9.3 T, counted as positive along the crystal's net spin moment.", "By Löwdin's projections, Sn's valence shell holds 1.40 s and 3.40 p electrons, of which the p orbital along the axis of Vzz holds 1.16 electrons, and the two across it 1.12 each on average. These counts move charge from anions to cations, so they compare only between sites with like neighbours, and to about 0.03 electron. In our tests an imbalance of under 0.2 electron followed the gradient poorly. In a few test crystals an s electron was worth about +3.6 mm/s of shift, and a p electron −0.4."]}, "run_times": {"this_property": ["r²SCAN single point with electric field gradients, 2 runs (6 atoms, spin-polarised): 28 s (1,125 k-points) and 40 s (2,352 k-points) on 16 vCPUs (AMD EPYC).", "r²SCAN single point (6 atoms, 512 k-points, spin-polarised): 70 s on 4 vCPUs (AMD EPYC).", "Together these used 23 vCPU-minutes."]}}